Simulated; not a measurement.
{"formula": "CsCdInTe3", "space_group": "C2/c", "property": "the gap in a hybrid made for molecules, with unscreened exchange at long range", "method": {"name": "a long-range corrected hybrid, starting from the crystal as relaxed in r²SCAN+rVV10", "program": "dft", "settings": {"hybrid": "LC-wPBE"}, "run_in": "LC-ωPBE", "as_run": ["The DFT code calculated the crystal as relaxed in r²SCAN+rVV10, with no atom moved, in LC-ωPBE, which has no exact exchange at short range and 100% at long range, on PBE."], "in_general": "CAM-B3LYP (Yanai et al., 2004) and LC-ωPBE (Vydrov and Scuseria, 2006) lack a crystal's screening. Spin–orbit coupling and zero-point motion are left out. Allowing for those, in our tests CAM-B3LYP's gaps were 1 to 3 eV too wide in semiconductors and main-group oxides, and LC-ωPBE's 4 to 5, reaching 5 and 7 with partly filled d shells. CAM-B3LYP was within about 1 eV in alkali halides and alkaline-earth fluorides. The DFT code gives the levels and the moments. Our own scripts find the band edges, taking levels between the k-mesh's points from a like hybrid of shorter range.", "caveats": ["Spin–orbit coupling, which is left out, may narrow this gap. In our tests on 257 tellurides, pooled over methods from PBE and r²SCAN to hybrids and G₀W₀, it took 0.2 eV off the gap in the median, and up to 0.6."]}, "notes": ["The DFT code calculated the crystal as relaxed in r²SCAN+rVV10, with no atom moved, in LC-ωPBE, which has no exact exchange at short range and 100% at long range, on PBE."], "structure": {"cell": {"a": 12.591, "b": 12.591, "c": 24.51, "beta": 97.37}, "sites": [["Cs", "8f", 0.0814, 0.312, 0.0769], ["Cs", "8f", 0.1679, 0.0628, 0.4232], ["Cd", "4e", 0, 0.4394, 0.25], ["Cd", "4e", 0, 0.9353, 0.25], ["Cd", "8f", 0.2479, 0.3126, 0.75], ["In", "8f", 0.0321, 0.3127, 0.8785], ["In", "8f", 0.2181, 0.0626, 0.6218], ["Te", "8f", 0.0753, 0.1877, 0.5509], ["Te", "8f", 0.097, 0.0727, 0.1792], ["Te", "8f", 0.1179, 0.4482, 0.6791], ["Te", "8f", 0.1324, 0.3021, 0.3208], ["Te", "8f", 0.1532, 0.1771, 0.8209], ["Te", "8f", 0.1746, 0.4376, 0.9492]], "relaxed_in": "r²SCAN+rVV10", "starting_structure": "a measured one from the Crystallography Open Database"}, "values": {"band_gap_by_LC-ωPBE_in_eV": 6.52}, "notes_on_the_results": {"notes": ["Band gap (LC-ωPBE): 6.52 eV, direct, at Γ. Spin–orbit coupling, which is left out, may narrow this gap. In our tests on 257 tellurides, pooled over methods from PBE and r²SCAN to hybrids and G₀W₀, it took 0.2 eV off the gap in the median, and up to 0.6. r²SCAN+rVV10's own gap is 1.73 eV, and direct."]}, "run_times": {"this_calculation": ["LC-ωPBE single point (48 atoms, 4 k-points): 17 min on 32 vCPUs (Intel Xeon)."]}}